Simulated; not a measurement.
{"formula": "Ba8RhAu4", "space_group": "R-3m", "property": "electric field gradients and quadrupole couplings", "method": {"name": "r²SCAN", "program": "dft", "known_error": "These runs use the DFT code's usual PAW data, as the ground state did."}, "notes": ["The gradients are for atoms at rest. Vzz is the tensor's principal value of largest size. A coupling is the size of eQVzz/h, for the isotope's tabulated quadrupole moment Q (Stone, IAEA, INDC(NDS)-0833, 2021). A site's number counts its element's sites in the structure's order.", "Spin–orbit coupling is left out, which can move the gradients at and beside Au. In our tests it moved some heavy elements' by next to nothing, and Bi's in Bi₂Se₃ by over half.", "The gradients are those of the magnetic state, whose order, uneven filling of the orbitals or slight distortion can give a site a gradient or an asymmetry that the structure's symmetry forbids. Where it makes a site's atoms differ, the largest is given. An NQR line leaves out the hyperfine field of that order, which would split it."], "caution": "Some of these results are doubtful; see the notes after them.", "structure": {"cell": {"a": 9.331, "c": 22.483}, "sites": [["Ba", "6c", 0, 0, 0.2469], ["Ba", "18h", 0.1579, 0.8421, 0.081], ["Rh", "3a", 0, 0, 0], ["Au", "3b", 0, 0, 0.5], ["Au", "9d", 0.5, 0, 0.5]], "relaxed_in": "r²SCAN", "starting_structure": "a calculated one from the Alexandria database"}, "values": {"sites": {"Ba1": {"Vzz_1e21_V_per_m2": null}, "Ba2": {"Vzz_1e21_V_per_m2": -5.1, "asymmetry": 0.03, "isotope": "137Ba", "quadrupole_coupling_size_MHz": 29.1, "highest_NQR_line_MHz": 14.6}, "Rh": {"Vzz_1e21_V_per_m2": -0.56, "asymmetry": 0.0}, "Au1": {"Vzz_1e21_V_per_m2": 0.91, "asymmetry": 0.0, "Vzz_axis": "along c", "isotope": "197Au", "quadrupole_coupling_size_MHz": 12.0, "highest_NQR_line_MHz": 6.0}, "Au2": {"Vzz_1e21_V_per_m2": 4.85, "asymmetry": 0.81, "Vzz_axis": "along c", "isotope": "197Au", "quadrupole_coupling_size_MHz": 64.2, "highest_NQR_line_MHz": 35.4}}}, "ground_state": {"method": "r²SCAN", "program": "dft", "energy_above_hull_meV_per_atom": 37, "magnetic_order": "ferromagnetic", "kind_of_order_is_decided_in_this_method": false}, "notes_on_the_results": {"notes": ["In 10²¹ V/m², Vzz comes out as +0.35 (asymmetry 0.00) at Ba1. That isn't given as a value, since it changes much with the k-points.", "At Au2, a coarser mesh of k-points changes the gradient by 7%.", "The gradient at Au1 and Au2 is less sure than the known error says. Those of linear gold(I) were 11 to 38% too small, and those of square-planar gold(III) up to 1.9 mm/s off, most of all where the measured one is near zero.", "At Ba2 and Rh, a coarser mesh of k-points may change the gradient by up to a quarter, or by 0.04 × 10²¹ V/m² where it is small.", "Where the asymmetry is near 1, Vzz's sign and axis say little.", "The remaining notes are on the crystal's structure and ground state.", "The magnetic order is undecided, since no order with opposed spins was tried. DFT often gives a metal weak moments that the real one lacks, so this one's may not be real."]}, "run_times": {"this_property": ["r²SCAN single point with electric field gradients (13 atoms, 7×7×7 k-mesh, spin-polarised): 2.5 min on 16 vCPUs (Intel Xeon).", "r²SCAN single point with electric field gradients on a coarser k-mesh as a check (13 atoms, 196 k-points, spin-polarised): 3.0 min on 4 vCPUs (Intel Xeon).", "Together these used 52 vCPU-minutes."]}}